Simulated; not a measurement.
{"formula": "ThPd5Cu2", "space_group": "I4/mmm", "property": "optical response and colour of a metal", "method": {"name": "r²SCAN", "program": "dft", "known_error": "In our tests on 21 metals, its reflectance near 633 nm missed the measured one by 4 percentage points in the median, but by 19 to 28 in copper, TiN and AuAl₂, and in an earlier test by 38 in VN."}, "notes": ["The spectrum is that of independent particles, without local fields or spin–orbit coupling. The free electrons' damping isn't calculated, but taken as 0.1 eV. The transitions between bands are smeared by 0.1 eV, and their lifetimes, which would smooth peaks and dips, are left out.", "A reflectance is a flat surface's at normal incidence, and the colour is that of its mirror reflection in daylight. They and ε are means over polarisations. The film is free-standing and has that mean ε, and the sunlight is AM1.5G. The sphere is far smaller than the wavelength, and a value for a range is a mean over photon energy.", "r²SCAN puts the filled d bands of Cu too high, so any transitions from them begin too low, in a true metal by some tenths of an eV.", "The lowest plasmon is taken as the first energy at which ε₁ rises through zero with an ε₂ under 2, or under 5 if that zero is sharp. The strongest peak of energy loss can lie far higher. Over 8 eV ε₁ often grazes zero, so the plasmon can be many eV wide, and another zero could have counted. Its energy hasn't been tested against measurement."], "structure": {"cell": {"a": 4.215, "c": 14.208}, "sites": [["Th", "2a", 0, 0, 0], ["Pd", "2b", 0, 0, 0.5], ["Pd", "8g", 0, 0.5, 0.1421], ["Cu", "4e", 0, 0, 0.2515]], "relaxed_in": "r²SCAN", "starting_structure": "a guess, made by putting other elements into another crystal's structure, and relaxing or resizing it with learned potentials"}, "values": {"unscreened_plasma_energy_of_free_electrons_eV": 2.6, "least_unscreened_plasma_energy_over_polarisations_eV": 2.47, "polarisation_of_plasmon_and_onset": "along c", "lowest_plasmon_eV": 10.0, "interband_onset_eV": null, "reflectance_percent": {"450 nm": 54, "550 nm": 55, "633 nm": 58, "650 nm": 58}, "permittivity_at_633_nm": {"ε1": -0.3, "ε2": 27}, "interband_ε2": {"0.5 eV": 21, "0.75 eV": 31, "1 eV": 36, "1.25 eV": 45, "1.5 eV": 39, "2 eV": 26, "3 eV": 15, "5 eV": 9.3}, "plasmonic_quality_−ε1/ε2_at_633_nm": 0.01, "colour_CIELAB": {"L*": 79, "a*": 1, "b*": 1, "C*": 1}, "sunlight_absorbed_by_an_opaque_piece_percent": 42, "daylight_through_a_10_nm_film_percent": 20, "width_of_hyperbolic_range_eV": 0.0, "absorption_of_a_small_sphere_in_water_um2_per_um3": {"400 to 700 nm": 14, "700 to 1350 nm": 3.2}, "mean_interband_ε2_from_800_to_2500_nm": 36}, "ground_state": {"method": "r²SCAN", "program": "dft", "energy_above_hull_meV_per_atom": 0, "magnetic_order": "none"}, "notes_on_the_results": {"notes": ["The free electrons' plasma energy is 2.60 eV (2.5 across c and 2.8 along c). The plasmon is given for light polarised along c, where the crystal conducts best. That polarisation's ε₁ first rises through zero at 0.34 eV, but with an ε₂ of 41 that is too damped to count as a plasmon. The lowest zero that is sharp, or has little loss, is the plasmon at 10.00 eV.", "Up to 8 eV, the mean ε₂ of the transitions between bands has a local peak of 46 at 1.3 eV. For light polarised along c, the ε₂ of the transitions between bands is already over 1 at 0.3 eV, the lowest energy that is looked at, so no onset is given. A clear window, in which it stays under 1 just above the plasmon, is looked for only where the plasmon lies under 5 eV.", "At 633 nm, by axis, ε is −0.74 + 31i across c and 0.60 + 17i along c. Depending on the polarisation, it reflects 61% across c and 51% along c, a contrast of 10 points.", "The absorption of a small sphere of it in water has no strong, clear peak between 0.5 and 5 eV, but rises to 54 μm² per μm³ by 5 eV. The sphere's plasmon needs ε₁ near −3.5 and a small ε₂.", "From 1.93 eV to 2.92 eV, ε₁ is negative for one polarisation and positive for another, and that is the widest of several such stretches. But to count as hyperbolic it has to be larger in size than ε₂ in both, and no such range is 0.05 eV wide. Within that stretch it comes nearest at 2.50 eV, where ε is −5.1 + 20i across c and 5.4 + 21i along c."]}, "run_times": {"this_property": ["r²SCAN single point with independent-particle optics (8 atoms, 512 k-points, 147 bands, k·p interpolation between the k-points): 3.0 min on 4 vCPUs (Intel Xeon)."]}}